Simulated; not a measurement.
{"formula": "YPt8Ag3", "space_group": "R3m", "property": "relaxed structure and formation energy", "method": {"name": "r²SCAN", "program": "our DFT code", "known_error": "On alloys and other crystals with few anions or none in our tests, it missed measured formation enthalpies by 0.05 eV per atom and volumes by 1.5% on average. Its competing phases and elements may have used any of our builds. Put on one zero, their energies agreed within 0.13 meV per atom in nine of ten, but about one magnetic run in fifty ended in another state."}, "notes": ["A learned potential took the relaxation's first steps, and DFT finished it. No distortion of lower symmetry was looked for, except any that an order of spins or orbitals brings, so the crystal may be unstable against one.", "The values with spin–orbit coupling rest on a further run, with no atom moved. All the others leave it out. In our tests on six compounds, our DFT code and VASP differed by 0.01 eV per atom on average in the coupling's effect on the formation energy.", "The hull is built from a list of measured and predicted phases of these elements, in the same method. Most of those were relaxed by a learned potential and then loosely by DFT, which in a few left the potential's cell as it was.", "In our tests the cohesive energies of 22 transition metals missed by 0.4 eV per atom on average, and a compound carries its elements' errors in proportion.", "The states at the Fermi level are averaged over about 0.1 eV.", "A label such as Pt1 counts that element's sites, in the structure's order.", "The formation energy is relative to hcp Y (ferromagnetic in r²SCAN, unlike the real metal; the moments lower that metal by about 40 meV per Y atom), fcc Pt and fcc Ag.", "Our list of phases has no other structure of this formula, so none was compared."], "structure": {"cell": {"a": 5.292, "c": 25.964}, "sites": [["Y", "3a", 0, 0, 0], ["Pt", "3a", 0, 0, 0.1874], ["Pt", "3a", 0, 0, 0.6876], ["Pt", "9b", 0.1662, 0.8338, 0.2707], ["Pt", "9b", 0.1668, 0.8332, 0.7708], ["Ag", "3a", 0, 0, 0.3838], ["Ag", "3a", 0, 0, 0.502], ["Ag", "3a", 0, 0, 0.871]], "relaxed_in": "r²SCAN", "before_relaxation": {"source": "a calculated one from the Alexandria database", "space_group": "R3m", "cell": {"a": 5.337, "c": 26.128}, "sites": [["Y", "3a", 0, 0, 0], ["Pt", "3a", 0, 0, 0.1875], ["Pt", "3a", 0, 0, 0.6877], ["Pt", "9b", 0.1664, 0.8336, 0.2709], ["Pt", "9b", 0.1668, 0.8332, 0.7709], ["Ag", "3a", 0, 0, 0.3809], ["Ag", "3a", 0, 0, 0.5015], ["Ag", "3a", 0, 0, 0.8717]]}}, "values": {"formation_energy_eV_per_atom": -0.398, "energy_above_hull_meV_per_atom": 21, "cohesive_energy_eV_per_atom": 5.25, "band_gap_eV": 0.0, "states_at_fermi_level_per_eV_per_atom": 0.56, "unenhanced_sommerfeld_coefficient_mJ_per_K2_per_mol_of_atoms": 1.31, "density_g_per_cm3": 15.61, "volume_Å3_per_atom": 17.49, "magnetic_order": "none", "formation_energy_with_spin_orbit_eV_per_atom": -0.38, "band_gap_with_spin_orbit_eV": 0.0, "states_at_fermi_level_with_spin_orbit_per_eV_per_atom": 0.53, "dimensions_of_bonding": 3, "is_polar": true, "nearest_neighbours_Å": {"Pt–Pt": 2.64, "Pt–Ag": 2.99, "Y–Pt": 3.1}, "neighbours": {"Y": "12 Pt (6 at 3.10 and 6 at 3.11 Å) and 4 Ag (3 at 3.32 and 1 at 3.35 Å)", "Pt1": "6 Pt at 2.65 Å and 6 Ag at 3.09 Å [icosahedron]", "Pt2": "6 Pt at 2.65 Å, 3 Y at 3.10 Å and 3 Ag at 3.15 Å [icosahedron]", "Pt3": "6 Pt (2 at 2.64 and 4 at 2.65 Å), 4 Ag (1 at 3.06, 2 at 3.16 and 1 at 3.31 Å) and 2 Y at 3.11 Å [icosahedron]", "Pt4": "6 Pt (2 at 2.64 and 4 at 2.65 Å), 5 Ag (2 at 2.99, 1 at 3.02 and 2 at 3.13 Å) and 1 Y at 3.10 Å [icosahedron]", "Ag1": "12 Pt (6 at 2.99, 3 at 3.15 and 3 at 3.31 Å), 1 Ag at 3.07 Å and 3 Y at 3.32 Å", "Ag2": "12 Pt (3 at 3.06, 3 at 3.09 and 6 at 3.13 Å) and 4 Ag (1 at 3.07 and 3 at 3.19 Å)", "Ag3": "12 Pt (3 at 3.02, 3 at 3.09 and 6 at 3.16 Å), 3 Ag at 3.19 Å and 1 Y at 3.35 Å"}, "lowest_mixture_of_other_formulas": [{"formula": "YPt4Ag", "space_group": "F-43m", "share_of_atoms": 0.5, "formation_energy_eV_per_atom": -0.785, "structure_is_from": "Alexandria"}, {"formula": "PtAg", "space_group": "R-3m", "share_of_atoms": 0.333, "formation_energy_eV_per_atom": -0.082, "structure_is_from": "the Materials Project"}, {"formula": "Pt", "share_of_atoms": 0.167}], "energy_above_that_mixture_meV_per_atom": 21}, "notes_on_the_results": {"notes": ["No lower state came from starting with parallel spins."]}, "run_times": {"relaxation_and_ground_state": ["The learned potential PET-MAD, first guess at the structure, which DFT may not use (12 atoms): 15 s on 4 vCPUs (AMD EPYC).", "Our DFT code, r²SCAN single point, 5 runs (12 atoms): from 24 s (196 k-points, light settings) to 58 s (500 k-points) on 4 vCPUs (Intel Xeon), summing to 3.3 min.", "Our DFT code, r²SCAN relaxation, 2 runs (12 atoms): 11 s (500 k-points, 4 steps) and 15 s (196 k-points, 5 steps) on 16 vCPUs.", "Our DFT code, r²SCAN single point with band energies (12 atoms, 256 k-points, bands at 150 k-points): 16 s on 16 vCPUs (AMD EPYC).", "Our DFT code, r²SCAN single point with density of states (12 atoms, 108 k-points, 864-point k-mesh for the density of states): 13 s on 16 vCPUs (Intel Xeon).", "Our DFT code, r²SCAN+SOC single point with density of states (12 atoms, 108 k-points, 864-point k-mesh for the density of states): 59 s on 16 vCPUs (Intel Xeon).", "Together these used 45 vCPU-minutes."]}}